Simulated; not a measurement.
{"formula": "GaV4Se8", "space_group": "F-43m", "property": "relaxed structure and ground state", "method": {"name": "optB86b-vdW", "program": "VASP 6.6.1", "in_general": "The crystal is relaxed with density functional theory in VASP, a plane-wave PAW code, using optB86b-vdW, a nonlocal van der Waals functional, with spin. DFT starts from a learned potential's guess (PET-MAD or PET-OMat) where that lies near the starting structure, and from the starting structure too where the guess goes far. A few collinear magnetic orders are tried wherever a moment survives, and the relaxation keeps the starting symmetry unless such an order lowers it. All this is at 0 K, for perfectly ordered crystals, without zero-point energy, spin–orbit coupling or a Hubbard U. VASP gives the energies, forces and stresses, and our own optimiser moves the atoms and the cell, with the stress corrected for the finite cutoff.", "caveats": ["This functional's exchange is a GGA's, which makes a magnetic insulator's gap far too narrow, or closes it. In our test rev-vdW-DF2 gave NiCl₂ 1.0 eV, where HSE06 gave 4.2.", "The ground state's runs didn't search the filling of the open d or f shell, so a state of lower energy, perhaps with a gap, may have been missed."]}, "notes": ["This functional's exchange is a GGA's, which makes a magnetic insulator's gap far too narrow, or closes it. In our test rev-vdW-DF2 gave NiCl₂ 1.0 eV, where HSE06 gave 4.2."], "structure": {"cell": {"a": 10.153}, "sites": [["Ga", "4a", 0, 0, 0], ["V", "16e", 0.3962, 0.3962, 0.3962], ["Se", "16e", 0.1378, 0.1378, 0.1378], ["Se", "16e", 0.6323, 0.6323, 0.6323]], "relaxed_in": "optB86b-vdW", "starting_structure": "a measured one from the Crystallography Open Database", "before_relaxation": {"space_group": "F-43m", "cell": {"a": 10.135}, "sites": [["Ga", "4a", 0, 0, 0], ["V", "16e", 0.3966, 0.3966, 0.3966], ["Se", "16e", 0.1363, 0.1363, 0.1363], ["Se", "16e", 0.6322, 0.6322, 0.6322]]}}, "values": {"volume_Å3_per_atom": 20.13, "density_g_per_cm3": 5.75, "formation_energy_eV_per_atom": -0.749, "band_gap_eV": 0.0, "magnetic_order": "ferromagnetic", "net_spin_moment_μB_per_formula_unit": 5.0, "largest_atomic_spin_moment_μB": 1.16}, "measured": ["Measured at an unlisted temperature: a = 10.135 Å (Haeuseler et al., International Journal of Inorganic Materials 3, 409, 2001; COD 1526225). The relaxed volume is 0.5% larger. In the measured cell, the relaxed fractional coordinates put every atom within 0.03 Å of its measured place."], "notes_on_the_results": {"notes": ["Relaxed GaV₄Se₈: space group F-43m, 13 atoms in the primitive cell, 20.13 Å³ per atom, 5.75 g/cm³", "Neighbours: Ga has 4 Se at 2.42 Å [GaSe₄ tetrahedron]. V has 6 Se (3 at 2.43 and 3 at 2.67 Å) and 3 V at 2.98 Å [VSe₆ octahedron, angles 74 to 103°]. Se1 has 1 Ga at 2.42 Å and 3 V at 2.67 Å. Se2 has 3 V at 2.43 Å.", "Formation energy: −0.749 eV per atom, from α-Ga (space group Cmce), bcc V (space group Im-3m) and trigonal Se (space group P3_121).", "Magnetism: ferromagnetic, with a net moment of 5.00 μB per formula unit (μ₀M = 0.223 T). The moments within atomic spheres, whose radii are about 0.4 of each atom's shortest bond and so grow with it, are V 1.16, Se1 −0.05, Se2 −0.07 μB.", "This is the lowest state found from six collinear starts. On the structure relaxed from parallel spins, rougher runs with fewer k-points give the states these energies in meV per V, by the share of V–V pairs that are opposed: parallel, 0; none at 2.98 Å, 2/3 at 4.20 Å and 2/3 at 6.25 Å, +12.6; 2/3 at 2.98 Å, none at 4.20 Å and 2/3 at 6.25 Å (0.8 μB on V), +56; 2/3 at 2.98 Å, 2/3 at 4.20 Å and 2/3 at 6.25 Å (0.7 μB on V), +57. With the full k-points, and relaxed only where that promised a gain, the best other state lies 12.3 meV per V higher. The list leaves out further states, from +58 up.", "The V ions lie on a symmetry axis with their d level partly filled, and no run started from a Jahn–Teller distortion that alternates from ion to ion. So optB86b-vdW could have missed a gap that needs such a distortion, or an order of the orbitals or charges.", "Band gap (optB86b-vdW): none, as the valence and conduction bands overlap, by at least 0.11 eV. The density of states at the Fermi level, averaged over about 0.1 eV, is 0.13 per eV per atom. Its spin polarisation is 100%, in favour of the minority spin. It is a half-metal: the majority spin has a gap of 0.78 eV, with the Fermi level 0.25 eV above the gap's lower edge."]}, "run_times": {"this_calculation": ["VASP, optB86b-vdW single point, 10 runs (13 atoms): from 45 s (5×5×5 k-mesh, light settings) to 3.6 min (6×6×6 k-mesh, spin-polarised) on 16 vCPUs, summing to 19 min.", "VASP, optB86b-vdW single point, 5 runs (26 atoms, spin-polarised): from 4.3 min (64 k-points, light settings) to 13 min (108 k-points) on 32 vCPUs, summing to 41 min.", "The learned potential PET-OMat, finite-difference Hessian to precondition DFT's relaxation, 3 runs (13 atoms): 10 to 12 s each on 4 vCPUs (AMD EPYC), summing to 33 s.", "VASP, optB86b-vdW relaxation, 3 runs (13 atoms, 4 steps): from 4.5 min (5×5×5 k-mesh) to 7.8 min (4×4×4 k-mesh, spin-polarised) on 16 vCPUs, summing to 17 min.", "VASP, optB86b-vdW single point with band energies, 2 runs (13 atoms, 6×6×6 k-mesh, spin-polarised): 8.2 min (bands at 36 k-points) and 8.6 min (bands at 80 k-points) on 16 vCPUs (AMD EPYC).", "Together these used 36 vCPU-hours."]}}